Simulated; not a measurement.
{"formula": "BeSO4", "space_group": "I-4", "property": "dielectric response", "method": {"name": "r²SCAN perturbation theory, at 0 K", "program": "dft", "known_error": "In our tests against measurements, in r²SCAN, electronic permittivities of main-group and closed-shell compounds were typically 4% too high (65 crystals), and static ones under 20 were 4% off (85, mostly measured at room temperature)."}, "notes": ["The indices and the reflectance, at normal incidence, hold well below the gap and above the vibrations, and the polarisability is by Clausius and Mossotti's relation. A single permittivity is a mean over directions, and the single index and the reflectance follow from the mean electronic permittivity. The principal indices are listed lowest first, and the birefringence is their spread.", "Tensors have x along a and y in the plane of a and b, and a Born tensor is that of the atom at its site's listed position, with a row for each direction of the field.", "The listed frequencies are harmonic, at Γ and transverse, with each degenerate set given once. Stability away from Γ wasn't calculated.", "The static permittivity is for a cell that keeps its shape, so it leaves out any part from a piezoelectric strain.", "The remaining notes are on the crystal's structure and ground state.", "The gap in r²SCAN is typically 20 to 30% too narrow, by our tests."], "values": {"static_permittivity": 4.26, "electronic_permittivity": 2.34, "ionic_permittivity": 1.91, "refractive_index": 1.53, "principal_refractive_indices": [1.528, 1.528, 1.536], "birefringence": 0.007, "reflectance_below_the_gap": 0.044, "electronic_polarisability_Å3_per_formula_unit": 5.15, "static_permittivity_tensor": [[4.1, 0, 0], [0, 4.1, 0], [0, 0, 4.56]], "electronic_permittivity_tensor": [[2.33, 0, 0], [0, 2.33, 0], [0, 0, 2.36]], "born_charges_e": [{"site": "Be", "mean": 2.12, "tensor": [[2.08, -0.41, 0], [0.41, 2.08, 0], [0, 0, 2.21]]}, {"site": "S", "mean": 3.74, "tensor": [[3.72, 0.37, 0], [-0.37, 3.72, 0], [0, 0, 3.78]]}, {"site": "O", "mean": -1.47, "tensor": [[-1.0, 0.18, 0.13], [0.16, -1.9, -0.81], [0.12, -0.8, -1.5]]}], "infrared_active_frequencies_cm-1": [184, 504, 556, 570, 742, 774, 1123, 1136], "permittivity_that_each_adds": [0.06, 0.29, 0.14, 0.49, 0.13, 0.32, 0.17, 0.31], "other_optical_frequencies_cm-1": [362, 450, 1075], "highest_polar_longitudinal_frequency_cm-1": 1270}, "structure": {"cell": {"a": 4.494, "c": 6.913}, "sites": [["Be", "2a", 0, 0, 0], ["S", "2c", 0, 0.5, 0.25], ["O", "8g", 0.1371, 0.2665, 0.13]], "relaxed_in": "r²SCAN", "starting_structure": "a measured one from the Crystallography Open Database"}, "ground_state": {"method": "r²SCAN", "program": "dft", "energy_above_hull_meV_per_atom": 0, "magnetic_order": "none"}, "notes_on_the_results": {"notes": ["Of the 1.91 that the ions add to the mean permittivity, 0.49 comes from the vibration at 570 cm⁻¹ (kinetic energy 44% O, 40% Be and 16% S), 0.32 from that at 774 cm⁻¹ (50% Be, 38% O and 12% S) and 0.31 from that at 1136 cm⁻¹ (59% O and 41% S). The lowest vibration that adds 0.1 or more is at 504 cm⁻¹ (67% O and 30% Be), and adds 0.29. The polar vibrations' mean frequency, weighted by what each adds and taken over inverse squares, is 659 cm⁻¹. That leaves out those under 504 cm⁻¹, which together add only 0.06.", "The lowest optical vibration's kinetic energy is 99% O, and the highest one's 59% O and 41% S."]}, "run_times": {"this_property": ["r²SCAN DFPT Γ-point phonons, permittivity and Born charges with their ground state (6 atoms, 5×5×5 k-mesh, further k-points of its own for the field's response): 17 s on 4 vCPUs (AMD EPYC)."]}}